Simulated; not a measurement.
{"formula": "BaCuCrF7", "space_group": "Cc", "property": "effective masses", "method": {"name": "r²SCAN+U without spin–orbit coupling or phonons, as the bare bands' conductivity masses, averaged over each edge's carriers at 300 K", "program": "The DFT code and BoltzTraP2 26.3.1"}, "notes": ["A carrier's mass is the harmonic mean over directions.", "The distance to the next band is the least at one k-point, among the states within 0.1 eV of the edge.", "A density-of-states mass is that of one band with both spins which would hold as many carriers.", "The moments are held in their order, which a real crystal may have lost at 300 K. Another order, even of nearly the same energy, can halve or double a heavy mass.", "Values are capped at 50 mₑ. A heavier mass is only rough, and the interpolation's noise can make it far too light.", "These masses can depend strongly on the U, and with the same U two codes differed by a quarter in one of our tests. Real carriers in such a crystal may hop as small polarons, which are left out.", "Coordinates of k are in the reciprocal axes of the conventional cell.", "The remaining notes are on the crystal's structure and ground state.", "r²SCAN+U can choose the wrong magnetic order, or give one to a crystal that really has none."], "caution": "Some of these results are doubtful; see the notes after them.", "values": {"electron_mass_mₑ": 14, "electron_masses_by_direction_mₑ": {"along c": 5.4, "normal to the bc plane": "over 50", "along b": "over 50"}, "electron_density_of_states_mass_mₑ": 8.0, "effective_density_of_conduction_states_at_300_K_per_cm3": 5.6e+20, "conduction_bottom_at": "zone-boundary point k = (0, 1, 0)", "distance_to_the_next_conduction_band_of_its_spin_eV": 0.1, "distance_to_the_conduction_bottom_of_the_other_spin_eV": 2.6, "hole_mass_mₑ": 13, "hole_masses_by_direction_mₑ": {"along c": 4.2, "along b": "over 50", "normal to the bc plane": "over 50"}, "hole_density_of_states_mass_mₑ": 11, "effective_density_of_valence_states_at_300_K_per_cm3": 9e+20, "valence_top_at": "zone-boundary point k = (0.5, 0.5, 0)", "distance_to_the_next_valence_band_of_its_spin_eV": 0.12, "distance_to_the_valence_top_of_the_other_spin_eV": 0.71}, "structure": {"cell": {"a": 10.661, "b": 10.007, "c": 5.553, "beta": 118.68}, "sites": [["Ba", "4a", 0, 0.1822, 0], ["Cu", "4a", 0.1854, 0.404, 0.6214], ["Cr", "4a", 0.3132, 0.1119, 0.8563], ["F", "4a", 0.0056, 0.316, 0.5121], ["F", "4a", 0.1239, 0.4246, 0.2226], ["F", "4a", 0.1285, 0.0483, 0.7382], ["F", "4a", 0.2612, 0.2714, 0.9744], ["F", "4a", 0.2628, 0.1994, 0.5212], ["F", "4a", 0.3685, 0.4594, 0.722], ["F", "4a", 0.3693, 0.0439, 0.224]], "relaxed_in": "r²SCAN+U (U = 1 eV on Cr)", "starting_structure": "a calculated one from the Open Quantum Materials Database"}, "ground_state": {"method": "r²SCAN+U", "program": "dft", "energy_above_hull_meV_per_atom": 13, "magnetic_order": "ferrimagnetic"}, "notes_on_the_results": {"notes": ["Electrons, whose edge lies at the zone-boundary point k = (0, 1, 0): 5.43 mₑ along c, 50 normal to the bc plane and 220 along b, with a harmonic mean of 14.4. Their density-of-states mass, that of one band with both spins which would hold as many carriers as all their valleys do, is 7.97 mₑ. At the edge's own wavevector, the next band of its spin lies 0.24 eV higher. Among the states within 0.1 eV of the edge, that vertical distance falls to about 0.10 eV. The other spin's edge lies about 2.60 eV higher.", "The valence band comes within 0.02 eV of its top at the zone-boundary point k = (0, 1, 0) too.", "Holes, whose edge lies at the zone-boundary point k = (0.5, 0.5, 0): 4.24 mₑ along c, 930 along b and 3100 normal to the bc plane, with a harmonic mean of 12.6. Their band comes within 0.02 eV of that edge at the zone-boundary point k = (0, 1, 0), where the gap counts as direct. Their density-of-states mass, that of one band with both spins which would hold as many carriers as all their valleys do, is 10.9 mₑ. At the edge's own wavevector, the next band of its spin lies 0.22 eV lower. Among the states within 0.1 eV of the edge, that vertical distance falls to about 0.12 eV. The other spin's edge lies about 0.71 eV lower.", "HSE06 puts the conduction bottom at Γ, so the electrons' masses may differ from these.", "The gap of these bands, 1.14 eV, is well under HSE06's, 4.31, but HSE06 can overstate the gaps of such compounds, so either may be the nearer.", "The remaining notes are on the crystal's structure and ground state.", "Another structure of this formula, one built by analogy with a form of BaCuFeF₇, in space group C2, lies 11 meV per atom below the crystal.", "The crystal has moments on Cu, which has no U, and in our tests on such compounds the gap in r²SCAN+U was typically a third of HSE06's."], "on_the_method": {"known_error": "We have no test on magnets or on bands as narrow as its electrons' and holes', whose masses depend strongly on the functional and the U, and whose real carriers often hop as small polarons."}}, "run_times": {"this_property": ["r²SCAN+U single point with band energies, 5 runs (20 atoms, 160 k-points, spin-polarised): from 35 s (bands at 1 k-point) to 2.2 min (bands at 320 k-points) on 16 vCPUs (AMD EPYC), summing to 7.8 min.", "BoltzTraP2, band interpolation and Boltzmann transport (20 atoms, 4 bands, 325 irreducible k-points): 4 s on 4 vCPUs (Intel Xeon).", "Together these used 2.1 vCPU-hours."]}}